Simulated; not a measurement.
{"material": "amorphous SiO₂/largely crystalline HfO₂ with an oxide layer of 75% Ta and 25% Ca", "family": "dipole layers between amorphous silica and largely crystalline hafnia", "design": {"dopant": "Ca", "codopant": "Ta", "share": 75}, "added_cations_1e14_per_cm2": {"Ca": 1.81, "Ta": 5.44}, "method": "Learned potentials made this structure. NEP89 quenched the two films, and PET-MAD relaxed them, and then, with every mass set to 25 u, melted the middle of the stack at 5000 K, held it at 3200 K for 4.5 ps, cooled it to 1400 K in 9 ps and then to 100 K, and relaxed it. r²SCAN at 500 eV (PAW, Γ point, dipole correction) then relaxed it for up to 12 steps, towards 0.12 eV/Å. Atoms tagged 0 stayed where the potentials put them, and those tagged 2 moved as one body. The undoped stacks' and crystalline oxides' values were calculated beforehand in the DFT code, with the same PAW files. A threshold shift is the vacuum step of a blank, which is the same stack with a layer of HfO₂, less this stack's.", "check_against_measurements": "This method missed its check: for six elements, differences between mean shifts were 0.32 V off, where 0.25 was allowed and predicting no change gives 0.44. That supports a large change's direction, and not its size. The other quantities are unchecked. No measured shift was compared for Ca.", "limits": "There is no silicon channel, gate metal or fixed charge, and the layer was put at the interface by hand. The potentials have no explicit long-range electrostatics. PET-MAD's energies favour large dipoles more than r²SCAN's do, so it probably exaggerates differences between layers. The slab's free faces can set its gap. The melt's height is fixed by an assumed volume for each oxide, which the added thickness mostly repeats.", "note": "This is one small glass. Its step scatters from glass to glass by 0.6 to 1.2 V, depending on the layer, so only the mean of many is a prediction. A state's shares are as the DFT code divides it among the atoms, and another division would give other shares.", "zero_of_the_shifts": "The blank only adds HfO₂ to HfO₂, which should shift nothing, yet its vacuum step lies 0.26 ± 0.05 V from that of the stack with no layer, for an unknown cause. So the zero of these shifts is unsure by about that much, and those from the blank were mostly more negative than the measured ones.", "threshold_shift_of_all_cells_V": {"mean": -0.268, "standard_error": 0.07, "cells": 128, "mean_from_the_stack_with_no_layer": -0.003}, "r2SCAN": {"vacuum_step_hafnia_less_silica_eV": -0.796, "slab_gap_eV": 3.506, "highest_filled_state_shares": {"Si": 0.0, "O": 0.94, "Hf": 0.06, "Ta": 0.0, "Ca": 0.0}, "lowest_empty_state_shares": {"Si": 0.01, "O": 0.36, "Hf": 0.04, "Ta": 0.59, "Ca": 0.01}, "threshold_shift_V": -0.364, "largest_force_left_eV_per_angstrom": 0.094, "dopants": {"Ca": {"effective_coordination_number": 5.08, "oxygen_bond_angstrom": 2.427, "share_of_its_oxygens_on_Si": 0.42, "share_of_its_oxygens_on_Hf": 0.5}, "Ta": {"effective_coordination_number": 5.49, "oxygen_bond_angstrom": 1.958, "share_of_its_oxygens_on_Si": 0.39, "share_of_its_oxygens_on_Hf": 0.5}}, "Si_O_Si_bridges": 41, "oxygens_on_one_Si": 14, "O_O_bonds": 0}, "structure_from_the_learned_potentials": {"cell_angstrom": [10.5, 10.5, 30.0], "elements": "Si Si O O Si O Si O Si Si O O O O O O Si O O Si O O Si O O O O O Si O O O O Si O O Si Si O O Si O Si Si O O Si Si O O O O O O Si O O O O O O O Si O O Si O Si Si O O Si O O O O O O Hf O Hf O O O Hf O O O O O O O Hf O O Hf O O O Hf O Hf Hf Hf Hf O Hf O Hf Hf O Hf O O O O O Hf O O Hf Hf O O Hf Hf O O O O O O O O O Hf Hf O O O Hf O Hf Hf O O O O Ta Ta O O O O O O Ta O O O Ta O O Ca Ta O Ca O Ta", "tags": "0101000011100001110111100100111111100110000111000101011000111001111011102221111221112111112212221111212212212112212121122121211112111222112111121111111111111111111111111", "positions_angstrom": [[4.026, 0.804, 6.368], [1.327, 3.852, 15.979], [7.85, 9.579, 5.522], [7.943, 6.545, 10.322], [6.425, 9.243, 6.28], [7.815, 1.216, 8.736], [9.622, 6.257, 6.197], [5.628, 2.714, 9.015], [4.409, 5.321, 11.158], [2.099, 1.58, 12.759], [1.446, 5.421, 11.829], [0.784, 2.546, 5.677], [5.471, 4.987, 5.728], [0.204, 5.222, 5.497], [9.85, 6.064, 7.816], [5.766, 5.47, 10.316], [7.143, 2.509, 9.508], [1.838, 9.899, 9.661], [6.724, 6.075, 7.789], [7.062, 5.536, 9.332], [0.086, 4.274, 9.982], [3.487, 2.018, 13.506], [0.693, 3.994, 11.478], [9.876, 7.841, 5.85], [8.093, 5.905, 5.688], [5.535, 6.483, 14.976], [2.8, 4.302, 5.616], [1.184, 4.244, 7.69], [8.071, 6.946, 11.922], [7.204, 2.181, 11.081], [1.371, 6.446, 9.4], [2.753, 2.154, 9.141], [8.112, 0.183, 12.534], [4.041, 3.234, 9.082], [3.706, 4.044, 10.457], [3.598, 0.368, 7.902], [8.024, 10.09, 8.646], [1.929, 6.677, 10.909], [9.076, 8.203, 12.076], [4.524, 2.376, 6.212], [1.084, 0.961, 5.98], [5.212, 10.276, 5.896], [9.383, 9.387, 6.092], [8.912, 9.71, 11.556], [10.12, 3.662, 12.64], [5.988, 9.024, 14.809], [1.238, 4.073, 6.078], [2.177, 0.593, 8.69], [4.113, 4.438, 7.869], [5.565, 0.089, 11.767], [6.049, 7.687, 5.881], [1.516, 8.13, 11.511], [2.629, 0.649, 5.5], [8.186, 9.544, 10.125], [6.741, 1.045, 12.176], [6.734, 9.429, 7.882], [9.28, 9.691, 7.697], [1.032, 0.646, 7.568], [7.743, 4.032, 9.23], [1.604, 2.644, 11.65], [3.134, 7.383, 13.963], [10.432, 10.447, 5.399], [4.257, 4.004, 6.312], [3.56, 6.716, 10.902], [6.721, 7.41, 12.806], [1.366, 9.698, 11.183], [10.404, 10.303, 11.387], [0.467, 5.274, 8.71], [6.642, 7.536, 14.492], [6.773, 10.145, 20.212], [1.885, 8.36, 18.093], [6.55, 6.152, 6.195], [5.488, 9.799, 23.789], [7.954, 8.38, 22.447], [2.939, 9.923, 23.902], [9.042, 1.256, 18.168], [2.141, 4.697, 14.856], [0.213, 1.213, 21.891], [2.592, 2.954, 18.606], [10.462, 9.951, 23.945], [9.79, 1.376, 23.592], [9.332, 10.037, 20.013], [0.227, 8.27, 21.881], [3.817, 1.409, 18.244], [9.557, 4.714, 23.46], [0.552, 8.535, 15.504], [1.282, 1.226, 14.129], [9.223, 6.823, 20.267], [3.978, 2.976, 20.24], [9.295, 3.094, 19.933], [3.05, 6.58, 23.83], [7.978, 4.528, 22.276], [5.172, 1.325, 19.775], [0.554, 3.039, 23.739], [8.423, 6.406, 23.92], [6.71, 9.984, 22.219], [4.208, 9.95, 19.801], [1.341, 3.01, 20.195], [5.383, 4.868, 21.856], [2.565, 8.518, 15.693], [5.518, 1.324, 21.984], [5.408, 8.189, 19.662], [4.193, 8.263, 23.341], [1.883, 3.035, 22.213], [10.409, 1.378, 19.824], [2.706, 8.29, 21.926], [1.595, 9.986, 22.296], [7.83, 10.224, 16.452], [4.245, 1.076, 23.593], [10.024, 5.176, 19.652], [3.668, 4.659, 18.361], [9.615, 8.055, 23.497], [0.363, 6.466, 23.801], [6.426, 6.443, 20.242], [2.784, 4.828, 21.986], [8.652, 4.864, 18.163], [5.771, 1.767, 24.601], [5.047, 4.852, 19.872], [0.146, 6.596, 18.038], [8.641, 2.986, 24.301], [6.919, 6.355, 22.403], [2.347, 6.298, 18.207], [8.029, 0.896, 22.872], [6.356, 0.809, 18.138], [4.313, 4.964, 23.495], [9.713, 7.409, 16.347], [1.365, 6.429, 20.108], [1.207, 1.286, 18.334], [3.097, 6.632, 16.363], [3.469, 3.04, 23.664], [1.38, 9.964, 20.168], [8.019, 7.427, 15.285], [4.771, 4.038, 15.334], [5.542, 6.792, 23.777], [2.723, 1.172, 22.072], [1.677, 6.49, 22.232], [7.958, 3.092, 18.347], [6.315, 3.305, 19.424], [6.001, 4.319, 24.281], [1.283, 4.41, 17.552], [2.631, 10.194, 18.48], [5.435, 8.336, 21.703], [0.047, 8.214, 19.601], [6.83, 2.833, 23.362], [10.206, 5.835, 15.189], [6.502, 1.918, 13.529], [2.049, 10.496, 16.405], [9.357, 8.771, 17.934], [6.231, 2.962, 15.052], [5.922, 10.039, 16.467], [4.209, 9.304, 17.058], [5.098, 1.198, 15.707], [10.379, 3.281, 15.454], [3.433, 9.907, 14.447], [2.37, 2.604, 16.308], [6.566, 8.729, 18.038], [3.8, 5.703, 14.562], [8.769, 5.789, 12.76], [4.401, 5.163, 12.768], [7.602, 4.219, 14.528], [3.153, 1.128, 15.2], [7.285, 2.666, 16.513], [2.393, 0.12, 12.022], [10.362, 0.759, 15.998], [8.007, 10.09, 18.54], [0.163, 4.841, 21.793], [4.391, 9.001, 12.619], [4.022, 6.84, 19.354], [9.368, 4.586, 14.122]]}, "structure_after_r2SCAN": {"cell_angstrom": [10.5, 10.5, 30.0], "elements": "Si Si O O Si O Si O Si Si O O O O O O Si O O Si O O Si O O O O O Si O O O O Si O O Si Si O O Si O Si Si O O Si Si O O O O O O Si O O O O O O O Si O O Si O Si Si O O Si O O O O O O Hf O Hf O O O Hf O O O O O O O Hf O O Hf O O O Hf O Hf Hf Hf Hf O Hf O Hf Hf O Hf O O O O O Hf O O Hf Hf O O Hf Hf O O O O O O O O O Hf Hf O O O Hf O Hf Hf O O O O Ta Ta O O O O O O Ta O O O Ta O O Ca Ta O Ca O Ta", "tags": "0101000011100001110111100100111111100110000111000101011000111001111011102221111221112111112212221111212212212112212121122121211112111222112111121111111111111111111111111", "positions_angstrom": [[4.026, 0.804, 6.368], [1.355, 3.813, 15.861], [7.85, 9.579, 5.522], [7.992, 6.531, 10.272], [6.425, 9.243, 6.28], [7.815, 1.216, 8.736], [9.622, 6.257, 6.197], [5.628, 2.714, 9.015], [4.444, 5.305, 11.122], [2.141, 1.565, 12.654], [1.464, 5.39, 11.807], [0.784, 2.546, 5.677], [5.471, 4.987, 5.728], [0.204, 5.222, 5.497], [9.85, 6.064, 7.816], [5.804, 5.454, 10.295], [7.151, 2.517, 9.484], [1.83, 9.855, 9.604], [6.724, 6.075, 7.789], [7.09, 5.525, 9.307], [0.064, 4.281, 9.967], [3.528, 2.006, 13.394], [0.701, 3.974, 11.44], [9.876, 7.841, 5.85], [8.093, 5.905, 5.688], [5.572, 6.454, 14.929], [2.8, 4.302, 5.616], [1.184, 4.244, 7.69], [8.129, 6.922, 11.866], [7.244, 2.207, 11.056], [1.39, 6.433, 9.387], [2.751, 2.152, 9.128], [8.159, 0.202, 12.504], [4.044, 3.227, 9.071], [3.715, 4.04, 10.437], [3.598, 0.368, 7.902], [8.024, 10.09, 8.646], [1.954, 6.65, 10.895], [9.098, 8.202, 12.058], [4.524, 2.376, 6.212], [1.084, 0.961, 5.98], [5.212, 10.276, 5.896], [9.383, 9.387, 6.092], [8.945, 9.706, 11.536], [10.133, 3.594, 12.591], [6.038, 8.987, 14.671], [1.238, 4.073, 6.078], [2.177, 0.593, 8.69], [4.113, 4.438, 7.869], [5.639, 0.063, 11.654], [6.049, 7.687, 5.881], [1.533, 8.106, 11.481], [2.629, 0.649, 5.5], [8.202, 9.536, 10.118], [6.782, 1.036, 12.106], [6.734, 9.429, 7.882], [9.28, 9.691, 7.697], [1.032, 0.646, 7.568], [7.761, 4.024, 9.177], [1.618, 2.627, 11.561], [3.199, 7.349, 13.838], [10.432, 10.447, 5.399], [4.257, 4.004, 6.312], [3.583, 6.69, 10.872], [6.757, 7.333, 12.727], [1.394, 9.67, 11.137], [10.441, 10.288, 11.365], [0.467, 5.274, 8.71], [6.676, 7.487, 14.404], [6.846, 10.101, 20.041], [1.936, 8.33, 17.928], [6.55, 6.152, 6.195], [5.578, 9.766, 23.624], [8.044, 8.346, 22.282], [3.029, 9.889, 23.738], [9.102, 1.216, 18.026], [2.169, 4.664, 14.743], [0.302, 1.181, 21.731], [2.647, 2.927, 18.459], [10.552, 9.917, 23.78], [9.88, 1.343, 23.428], [9.396, 9.999, 19.875], [0.312, 8.224, 21.714], [3.868, 1.379, 18.1], [9.647, 4.68, 23.295], [0.599, 8.478, 15.361], [1.33, 1.195, 14.016], [9.293, 6.766, 20.129], [4.027, 2.948, 20.096], [9.336, 3.036, 19.804], [3.14, 6.547, 23.665], [8.068, 4.495, 22.111], [5.226, 1.303, 19.618], [0.644, 3.006, 23.574], [8.513, 6.372, 23.755], [6.8, 9.951, 22.054], [4.275, 9.919, 19.636], [1.384, 2.983, 20.035], [5.487, 4.822, 21.694], [2.609, 8.495, 15.549], [5.608, 1.29, 21.819], [5.462, 8.155, 19.502], [4.283, 8.229, 23.176], [1.973, 3.002, 22.048], [10.476, 1.338, 19.676], [2.796, 8.256, 21.762], [1.685, 9.952, 22.131], [7.896, 10.189, 16.298], [4.335, 1.043, 23.428], [10.099, 5.118, 19.509], [3.715, 4.633, 18.215], [9.705, 8.022, 23.332], [0.453, 6.432, 23.636], [6.482, 6.416, 20.063], [2.874, 4.794, 21.821], [8.726, 4.813, 18.016], [5.861, 1.733, 24.436], [5.106, 4.833, 19.72], [0.2, 6.564, 17.902], [8.731, 2.952, 24.136], [7.009, 6.321, 22.238], [2.401, 6.27, 18.072], [8.119, 0.862, 22.707], [6.429, 0.794, 17.989], [4.403, 4.93, 23.33], [9.764, 7.37, 16.222], [1.431, 6.392, 19.952], [1.259, 1.246, 18.181], [3.135, 6.608, 16.228], [3.559, 3.007, 23.499], [1.443, 9.928, 20.013], [8.064, 7.375, 15.174], [4.789, 4.016, 15.285], [5.632, 6.759, 23.612], [2.813, 1.138, 21.907], [1.766, 6.456, 22.067], [8.018, 3.056, 18.216], [6.35, 3.277, 19.243], [6.091, 4.285, 24.116], [1.318, 4.379, 17.431], [2.687, 10.158, 18.332], [5.511, 8.315, 21.533], [0.101, 8.168, 19.464], [6.92, 2.8, 23.197], [10.248, 5.758, 15.133], [6.484, 1.893, 13.448], [2.088, 10.461, 16.256], [9.391, 8.714, 17.806], [6.249, 2.946, 14.963], [5.99, 10.005, 16.337], [4.255, 9.272, 16.907], [5.134, 1.173, 15.606], [10.408, 3.218, 15.361], [3.486, 9.888, 14.305], [2.403, 2.572, 16.189], [6.614, 8.708, 17.866], [3.839, 5.676, 14.493], [8.876, 5.775, 12.675], [4.472, 5.123, 12.722], [7.588, 4.218, 14.389], [3.21, 1.099, 15.082], [7.363, 2.634, 16.368], [2.449, 0.111, 11.916], [10.405, 0.756, 15.866], [8.076, 10.059, 18.399], [0.258, 4.8, 21.634], [4.479, 8.965, 12.509], [4.07, 6.819, 19.21], [9.38, 4.548, 14.047]]}, "run_times": ["melt and quench of 2 cells with the learned potential PET-MAD, 64 runs (169 atoms): 2,121 to 4,996 s each on 4 vCPUs (AMD EPYC, Intel Xeon).", "r²SCAN relaxation, 128 runs (169 atoms): 104 to 1,045 s each on 16 vCPUs (AMD EPYC, Intel Xeon).", "HSE06 single point, 4 runs (169 atoms): 406 to 755 s each on 16 vCPUs (AMD EPYC)."]}